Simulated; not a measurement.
{"formula": "La2TiPd3Ge4", "space_group": "P-4m2", "property": "plasma frequency and Fermi velocity", "method": {"name": "r²SCAN", "program": "The DFT code and BoltzTraP2 26.3.1", "known_error": "In our tests on 28 metals, its plasma frequencies missed the measured ones by 13% in the median and were mostly too high, most of all in the magnets Fe and FeSn, at 1.7 and 2.6 times the measured."}, "notes": ["BoltzTraP2 interpolated the bands from 252 irreducible k-points. The sums over the Fermi surface are at 300 K, without spin–orbit coupling. The plasma frequency is Drude's, unscreened. All electrons are taken to have one mean free path λ, which isn't calculated. Correlations that make electrons heavier are left out."], "structure": {"cell": {"a": 4.291, "c": 10.752}, "sites": [["La", "2g", 0, 0.5, 0.2602], ["Ti", "1a", 0, 0, 0], ["Pd", "1b", 0.5, 0.5, 0], ["Pd", "2g", 0, 0.5, 0.6245], ["Ge", "1c", 0.5, 0.5, 0.5], ["Ge", "1d", 0, 0, 0.5], ["Ge", "2g", 0, 0.5, 0.8621]], "relaxed_in": "r²SCAN", "starting_structure": "a calculated one from the Alexandria database"}, "values": {"plasma_frequency_eV": 3.22, "rms_fermi_velocity_1e5_m_per_s": 4.03, "resistivity_times_mean_free_path_1e-16_ohm_m2": 22.8, "lowest_plasma_frequency_eV": 0.89, "highest_plasma_frequency_eV": 3.89, "resistivity_times_mean_free_path_along_best_axis_1e-16_ohm_m2": 15.9, "resistivity_times_mean_free_path_along_worst_axis_1e-16_ohm_m2": 165}, "ground_state": {"method": "r²SCAN", "program": "dft", "energy_above_hull_meV_per_atom": 35, "magnetic_order": "none"}, "notes_on_the_results": {"notes": ["The plasma frequency is 3.89 eV in the ab plane and 0.89 along c, with a root mean square of 3.22. On their own k-mesh, these sums have 0.48 states per eV and atom at the Fermi level.", "The resistivity times λ is 15.9 × 10⁻¹⁶ Ω m² in the ab plane and 165 along c, with a harmonic mean of 22.8."]}, "run_times": {"this_property": ["r²SCAN single point with band energies (10 atoms, 256 k-points, bands at 50 k-points): 29 s on 4 vCPUs (AMD EPYC).", "r²SCAN single point with band energies, 4 runs (10 atoms, 256 k-points): from 15 s (bands at 112 k-points) to 42 s (bands at 320 k-points) on 16 vCPUs (AMD EPYC), summing to 1.9 min.", "BoltzTraP2, band interpolation and Boltzmann transport, 3 runs (10 atoms, 7 bands): from 4 s (50 irreducible k-points) to 5 s (112 irreducible k-points) on 4 vCPUs (AMD EPYC), summing to 13 s.", "Together these used 32 vCPU-minutes."]}}